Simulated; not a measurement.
{"formula": "La2Si3", "space_group": "P-1", "property": "relaxed structure and formation energy", "method": {"name": "r²SCAN", "program": "dft", "known_error": "On alloys and other crystals with few anions or none in our tests, it missed measured formation enthalpies by 0.05 eV per atom and volumes by 1.5% on average. Its competing phases and elements may have used any of our builds. Put on one zero, their energies agreed within 0.13 meV per atom in nine of ten, but about one magnetic run in fifty ended in another state."}, "notes": ["A learned potential took the relaxation's first steps, and DFT finished it. No distortion of lower symmetry was looked for, except any that an order of spins or orbitals brings, so the crystal may be unstable against one.", "The hull is built from a list of measured and predicted phases of these elements, in the same method. Most of those were relaxed by a learned potential and then loosely by DFT, which in a few left the potential's cell as it was.", "The states at the Fermi level are averaged over about 0.1 eV.", "A label such as La1 counts that element's sites, in the structure's order.", "The formation energy is relative to double hcp La and diamond Si."], "structure": {"cell": {"a": 6.011, "b": 8.421, "c": 10.418, "alpha": 109.15, "beta": 96.92, "gamma": 99.17}, "sites": [["La", "2i", 0.0441, 0.2467, 0.4547], ["La", "2i", 0.1423, 0.2433, 0.8698], ["La", "2i", 0.3136, 0.5467, 0.2431], ["La", "2i", 0.4236, 0.0725, 0.1673], ["Si", "2i", 0.0727, 0.8196, 0.8701], ["Si", "2i", 0.1996, 0.5623, 0.7281], ["Si", "2i", 0.2471, 0.9171, 0.3773], ["Si", "2i", 0.3232, 0.6709, 0.9771], ["Si", "2i", 0.3564, 0.085, 0.6216], ["Si", "2i", 0.4279, 0.6211, 0.5628]], "relaxed_in": "r²SCAN", "before_relaxation": {"source": "a guess, made by putting other elements into another crystal's structure, and relaxing or resizing it with learned potentials", "space_group": "P-1", "cell": {"a": 6.006, "b": 8.355, "c": 10.397, "alpha": 108.65, "beta": 97.12, "gamma": 99.33}, "sites": [["La", "2i", 0.0458, 0.246, 0.4544], ["La", "2i", 0.1409, 0.2466, 0.8693], ["La", "2i", 0.3226, 0.5487, 0.2466], ["La", "2i", 0.4229, 0.0693, 0.1673], ["Si", "2i", 0.0727, 0.8202, 0.8744], ["Si", "2i", 0.1927, 0.5615, 0.7306], ["Si", "2i", 0.2531, 0.9205, 0.3805], ["Si", "2i", 0.3248, 0.6712, 0.9769], ["Si", "2i", 0.3516, 0.0841, 0.623], ["Si", "2i", 0.4201, 0.6167, 0.5632]]}}, "values": {"formation_energy_eV_per_atom": -0.709, "energy_above_hull_meV_per_atom": 58, "cohesive_energy_eV_per_atom": 5.08, "band_gap_eV": 0.0, "states_at_fermi_level_per_eV_per_atom": 0.46, "unenhanced_sommerfeld_coefficient_mJ_per_K2_per_mol_of_atoms": 1.08, "density_g_per_cm3": 4.98, "volume_Å3_per_atom": 24.16, "magnetic_order": "none", "dimensions_of_bonding": 3, "is_polar": false, "nearest_neighbours_Å": {"Si–Si": 2.38, "La–Si": 3.03}, "neighbours": {"La1": "10 Si at 3.10 to 3.36 Å and 6 La at 4.02 to 4.26 Å", "La2": "8 Si at 3.03 to 3.53 Å and 5 La at 3.76 to 3.98 Å", "La3": "9 Si at 3.08 to 3.62 Å and 6 La at 3.76 to 4.13 Å [1 more Si at 4.02 Å]", "La4": "9 Si at 3.04 to 3.35 Å and 7 La at 3.58 to 4.21 Å", "Si1 and Si4": "2 Si at 2.43 to 2.49 Å (58 to 61° apart) and 7 La at 3.13 to 3.62 Å [more La from 4.02 Å]", "Si2": "3 Si (1 at 2.43, 1 at 2.45 and 1 at 2.48 Å) and 6 La at 3.11 to 3.46 Å", "Si3 and Si5": "2 Si at 2.38 to 2.42 Å (87 to 93° apart) and 5 La at 3.03 to 3.19 Å", "Si6": "2 Si at 2.39 and 2.45 Å (113° apart) and 6 La at 3.04 to 3.36 Å"}, "lowest_mixture_of_other_formulas": [{"formula": "La3Si5", "space_group": "P-62c", "share_of_atoms": 0.533, "formation_energy_eV_per_atom": -0.753, "structure_is_by_analogy": true}, {"formula": "La3Si4", "space_group": "Immm", "share_of_atoms": 0.467, "formation_energy_eV_per_atom": -0.783, "structure_is_from": "Alexandria"}], "energy_above_that_mixture_meV_per_atom": 58}, "notes_on_the_results": {"notes": ["Another structure of this formula, one built by analogy with a form of Tb₂Si₃, in space group Cmcm, lies 38 meV per atom below the crystal. That structure has a formation energy of −0.747 eV per atom and 23.3 Å³ per atom, and is listed with 10 atoms in its primitive cell. On its own mesh of k-points, that structure's gap is zero in r²SCAN.", "The relaxed crystal is itself among the listed phases, one built by analogy with a form of La₂Sn₃.", "No lower state came from starting with parallel or opposed spins."]}, "run_times": {"relaxation_and_ground_state": ["The learned potential PET-MAD, first guess at the structure, which DFT may not use (20 atoms): 16 s on 4 vCPUs (AMD EPYC).", "r²SCAN single point, 11 runs (20 atoms): from 19 s (72 k-points, light settings) to 64 s (72 k-points, spin-polarised, light settings) on 16 vCPUs (Intel Xeon), summing to 6.9 min.", "r²SCAN relaxation (20 atoms, 96 k-points, 5 steps): 55 s on 16 vCPUs (Intel Xeon).", "r²SCAN single point with band energies (20 atoms, 112 k-points, bands at 280 k-points): 65 s on 16 vCPUs (Intel Xeon).", "Together these used 2.4 vCPU-hours."]}}